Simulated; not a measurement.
{"formula": "MgCuAl2", "space_group": "Cmcm", "property": "Seebeck coefficient against doping and temperature", "of": {"carriers": "holes"}, "method": {"name": "Boltzmann equation at a constant relaxation time, on r²SCAN's bands with spin–orbit coupling", "program": "The DFT code and BoltzTraP2 26.3.1", "known_error": "In our tests on six undoped semimetals at 300 K, it had the wrong sign in four, and missed the measured coefficients by 9 to 177 μV/K. In later tests with the DFT code on ScAs and WSi₂, whose bands overlap by over 1 eV, it had the right signs, and missed their small coefficients by up to 7 μV/K. Our only test on a doped crystal whose bands overlap by over 0.1 eV in r²SCAN was Cu₃SbSe₄, which is really a semiconductor, and there it missed measured coefficients by up to 340 μV/K."}, "notes": ["Each mass is that of one parabolic band with as many holes and the same conductivity or Seebeck coefficient. Those are of the holes alone, and count the undoped crystal's own among them. The Seebeck mass is null where no such band was found.", "The values without an axis are for grains of all orientations side by side.", "While one sign of carrier conducts, the coefficient depends on how the relaxation time changes with energy, and not on its length. The second set of values has scattering in proportion to the density of states, which in doped crystals missed measurements by more, nearly always falling short, and sometimes had the wrong sign. Among undoped semimetals it had the measured sign in CoSi, NbP, NbAs, TaAs and ScAs, but on r²SCAN's bands not in Fe₂VAl.", "Doping only moves the Fermi level in the static crystal's bands, which is crude at 10²¹ per cm³. Phonon drag and polarons are left out, and whether the crystal can be so doped or so heated isn't calculated."], "caution": "Some of these results are doubtful; see the notes after them.", "values": {"seebeck_coefficient_microvolt_per_K": null}, "structure": {"cell": {"a": 3.989, "b": 9.224, "c": 7.052}, "sites": [["Mg", "4c", 0, 0.0653, 0.25], ["Cu", "4c", 0, 0.7807, 0.25], ["Al", "8f", 0, 0.3548, 0.0554]], "relaxed_in": "r²SCAN", "starting_structure": "a measured one from the Crystallography Open Database"}, "ground_state": {"method": "r²SCAN", "program": "dft", "energy_above_hull_meV_per_atom": 0, "magnetic_order": "none"}, "notes_on_the_results": {"notes": ["The interpolation misses further points by about 31 meV, which is more than our check allows. So the figures are only a guide, and aren't counted as this crystal's values.", "The undoped crystal's own electrons and holes change the coefficient by 10 μV/K or more up to 10²¹ per cm³ at 300 K, up to 10²¹ at 600 K and up to 10²¹ at 900 K, and the second set's often at heavier doping and lower temperature too. Those values hang on the overlap, and on giving electrons and holes the same relaxation time. r²SCAN can close a real gap.", "The bands have an overlap of 3.23 eV, against an overlap of 3.12 eV without spin–orbit coupling. A narrow gap or an overlap can change much with the method, and these results with it.", "Within 0.3 eV of their top, the valence bands have maxima at a point near k = (0, 0.73, 0) (2 valleys), at the zone-boundary point k = (0, 1, 0) (one valley, 0.06 eV lower) and at a point near k = (0, 0.62, 0) (2 valleys, 0.14 eV lower). Here k is in the reciprocal axes of the conventional cell. Valleys with a barrier of under 15 meV between them count as one.", "BoltzTraP2 interpolated the bands from 834 k-points that symmetry leaves distinct, and misses further points in and around the overlap by about 31 meV.", "If the real crystal has a gap, even HSE06 may leave it too narrow or closed, since the structure was relaxed without one, which can move the bonds that set it.", "The undoped values hang on the overlap, and the coefficient above all on the assumption that electrons and holes have the same relaxation time. At 300, 600 and 900 K the two sets disagree even in its sign, so the bands alone don't settle it.", "The highest power factor is sought among the dopings of 10¹⁷ to 10²¹ per cm³ that give the coefficient the carriers' own sign, and leave the Fermi level within 0.5 eV of the overlap. At 300, 600 and 900 K it is still rising at one of those limits. At 300, 600 and 900 K its coefficient is under 100 μV/K in size, so the carriers' own conduction of heat would leave a poor thermoelectric."]}, "run_times": {"this_property": ["r²SCAN+SOC single point with band energies, 4 runs (8 atoms, 480 k-points): from 16 s (bands at 66 k-points) to 31 s (bands at 259 k-points) on 16 vCPUs (AMD EPYC), summing to 97 s.", "BoltzTraP2, band interpolation and Boltzmann transport (8 atoms, 13 bands, 834 irreducible k-points): 45 s on 4 vCPUs (AMD EPYC).", "BoltzTraP2, band interpolation and search for valleys (8 atoms, 13 bands, 834 irreducible k-points): 34 s on 4 vCPUs (AMD EPYC).", "Together these used 31 vCPU-minutes."]}}